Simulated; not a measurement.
{"formula": "Y2IrAuAl4", "space_group": "Amm2", "property": "Mössbauer parameters", "of": {"nucleus": "193Ir"}, "method": {"name": "r²SCAN", "program": "dft", "known_error": "These runs use's own PAW data, which differ from the ground state's."}, "notes": ["Spin–orbit coupling is left out, which can move the gradients at and beside Ir and Au. In our tests it moved some heavy elements' by next to nothing, and Bi's in Bi₂Se₃ by over half."], "structure": {"cell": {"a": 6.982, "b": 4.246, "c": 10.37}, "sites": [["Y", "2a", 0, 0, 0], ["Y", "2b", 0.5, 0, 0.1392], ["Ir", "2a", 0, 0, 0.2801], ["Au", "2b", 0.5, 0, 0.8561], ["Al", "4c", 0.1891, 0, 0.7161], ["Al", "4c", 0.2983, 0, 0.4213]], "relaxed_in": "r²SCAN", "starting_structure": "a calculated one from the Open Quantum Materials Database"}, "values": {"sites": {"Ir": {"isomer_shift_mm_per_s": 0.79, "quadrupole_splitting_mm_per_s": 1.54, "Vzz_1e21_V_per_m2": 9.98, "asymmetry": 0.02, "Vzz_axis": "along a"}}}, "ground_state": {"method": "r²SCAN", "program": "dft", "energy_above_hull_meV_per_atom": 50, "magnetic_order": "none"}, "notes_on_the_results": {"notes": ["The parameters are for atoms at rest. Velocities are for the γ ray of 73 keV. The splitting has the sign of eQVzz, for the ground level's tabulated quadrupole moment Q of +751 mb (Stone, IAEA, INDC(NDS)-0833, 2021).", "By Löwdin's projections in the DFT code, Ir's d orbitals hold 8.17 electrons, and dxy + dx²−y² − (dxz + dyz)/2 − dz² is +0.06, with z along the axis of Vzz. These counts move charge from anions to cations, so they compare only between sites with like neighbours, and to about 0.03 electron. A positive imbalance makes Vzz more positive, but uneven p orbitals, which aren't counted, often outweigh it.", "The isomer shift is against Ir metal, from the density at the nucleus by a straight line that is fitted to the measured shifts of 7 sites. So few sites make the known error itself unsure, and five of them are complex ions, which we calculated in salts of our own choice."]}, "run_times": {"this_property": ["r²SCAN single point with electric field gradients (8 atoms, 2,700 k-points): 2.9 min on 4 vCPUs (Intel Xeon).", "r²SCAN single point with electric field gradients on a coarser k-mesh as a check (8 atoms, 1,344 k-points): 2.3 min on 4 vCPUs (Intel Xeon).", "r²SCAN single point (8 atoms, 576 k-points): 27 s on 4 vCPUs (AMD EPYC).", "Together these used 23 vCPU-minutes."]}}